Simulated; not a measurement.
{"formula": "LaPdGa5", "space_group": "P4/mmm", "property": "Bader charges", "method": {"name": "r²SCAN, with Bader's analysis of the density", "program": "our DFT code", "known_error": "In our tests on over 100 crystals, our DFT code's and VASP's mean charges of an element differed by 0.01 e in the median, and by about 0.3 e at most, in perchlorates, where our DFT code's match a calculation with all the electrons."}, "notes": ["Sites are numbered by element in the order of the structure's list, and are given only where an element's atoms differ by 0.05 e or more.", "A Bader charge is not an oxidation state: in a salt it's usually smaller, and in an alloy it also counts how the atoms share the space.", "Our own script averages the atoms' charges, and gives any maximum of the density on a bond between two like atoms of a non-metal or metalloid to those atoms.", "Electrons between the atoms, as in an electride, count as an atom's unless the density has a maximum there."], "structure": {"cell": {"a": 4.441, "c": 7.044}, "sites": [["La", "1a", 0, 0, 0], ["Pd", "1b", 0, 0, 0.5], ["Ga", "1c", 0.5, 0.5, 0], ["Ga", "4i", 0, 0.5, 0.3085]], "relaxed_in": "r²SCAN", "starting_structure": "a calculated one from the Alexandria database"}, "values": {"mean_charges_e": {"La": 1.27, "Pd": -0.94, "Ga": -0.07}, "charges_of_unlike_sites_e": {"Ga1": -0.38, "Ga2": 0.01}, "mean_basin_volumes_Å3": {"La": 20.9, "Pd": 20.1, "Ga": 19.6}}, "ground_state": {"method": "r²SCAN", "program": "our DFT code", "energy_above_hull_meV_per_atom": 119, "magnetic_order": "none"}, "run_times": {"this_property": ["Our DFT code, r²SCAN single point with Bader charges (7 atoms, 640 k-points): 15 s on 4 vCPUs (AMD EPYC)."]}}